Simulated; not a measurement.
{"film": "amorphous In–Zn oxide (In:Zn = 5:1)", "defect": "one added H", "method": "Plane-wave PAW DFT in VASP 6.6.1, with the potentials In_d, Ga_d_GW, Zn, O and H, at 450 eV, in a periodic amorphous cell of about 72 metal atoms, made self-consistent at the one k-point (¼, ¼, ¼). Each run begins with a rough one in PBEsol, which in a charged cell gives a BRMIX warning, as it starts from neutral atoms. Every run is a single point at a structure that r²SCAN relaxed in our DFT code, in a cell that a learned potential had quenched. A defect's structure is a minimum from a search about one site. It needn't be the lowest there, nor its charge the stable one. The cell has one defect for about 100 O, and a uniform background cancels any charge. Its O are matched to the perfect film's by the least movement, which also names any vacant site, and a distance from the defect is from the nearest of that site and its H. r²SCAN and LAK are meta-GGAs, and HSE06 is a screened hybrid. A quadrupole coupling, as NMR sees it, is C_Q = eQV_zz/h, where V_zz is the largest principal value in size of the electric field gradient at the nucleus, with the atoms at rest and no spin. η is that tensor's asymmetry, from 0 to 1, and near 1 the sign of C_Q means little. Q is 2.85783 for ²H, −25.58 for ¹⁷O, 772 for ¹¹⁵In, 107 for ⁷¹Ga and 122 for ⁶⁷Zn, in mb (Pyykkö, Mol. Phys. 116, 1328, 2018), the last good to 8%. The cores are frozen, so their polarisation is left out. The atoms described are any H, any hydroxyl's O, the nearest metal to any H on metal and, where electrons are trapped, the nearby metal or pair of metals whose spheres gain most s electrons in r²SCAN. Beside an H, those must also match the metals that hold the electrons in our DFT code. If that leaves no O or no metal, the most changed one is added, which is that within 4 Å whose 1s level the defect moves most, up or down. In, Ga and Zn count as bonded to O within 2.65, 2.35 and 2.5 Å, and to H within 2.45, 2.2 and 2.25, and H to O within 1.3.", "film's_making": "The film is modelled by 7 cubic, periodic and stoichiometric cells of 174 atoms, with no surface and no hydrogen of their own. A learned potential cooled each from a melt, at 30 K/ps from 1,900 to 700 K, at no pressure. Most compositions were cooled more slowly, but those like this one then tend to crystallise. 1 more of this film's cells was dropped for beginning to crystallise. r²SCAN relaxed the cells to zero pressure, though a cube keeps a shear stress of about 1 GPa, and aged them: it put a vacancy (neutral, and +2) or a proton at each O, or a hydride beside each metal atom, relaxed, undid that and relaxed again, and kept any form that was over 0.04 eV lower with no O–O or metal–metal bond. A wider search can still find lower ones. A sputtered or ALD film isn't made so, and its structure may differ.", "known_errors": "Against PySCF's r²SCAN with all electrons in 11 small molecules, the gradients at In, Ga and Zn were on average 10 to 12% too small with the usual potentials, and 2 to 4% with semicore ones, which free the next s and p shells. With either they were about 4% too small at O, and 3% too large at H. In four cells of amorphous InGaZnO₄, semicore potentials raised In's by 10%, Ga's by 9% and Zn's by 4%. No value here is corrected for that. In five defects' cells with the usual potentials, a cutoff of 600 eV or four k-points moved an element's in r²SCAN by under 1% on average. No larger cell was tried, and no second code has repeated a film.", "lab_check": "Against seven measured couplings of Zn, Ga and O in crystalline oxides and hydroxides, r²SCAN's median miss was 20%, which misses our bar of 15%, LAK's 20% and HSE06's 18%. r²SCAN's were 20 to 26% too small at three Ga, 43% at the one Zn, and up to 17% too large at three O. With semicore potentials, which we tried afterwards, its median miss was 18%. We found none at In or H, or in a film.", "series": "Quadrupole couplings: added H atoms in amorphous In–Zn oxide (In:Zn = 5:1)", "cell": {"name": "cell 5, site 143", "atoms_with_no_defect": "In60 Zn12 O102", "side_Å": 13.24, "film's_density_g/cm³": 6.63}, "charge": "−1", "hydrogen_is": "a hydroxyl", "atoms_within_4_Å_of_the_defect_or_described_below,_by_their_numbers_in_this_cell,_xyz_in_Å": "H 174: 0.00 0.00 0.00; O 92: -0.78 -0.16 -0.60; O 98: 1.27 0.01 0.90; Zn 67: 2.10 -1.35 -0.29; Zn 60: -2.44 -0.71 0.39; In 15: 1.59 2.05 0.63; O 143: 0.65 -2.32 -1.22; In 3: 0.21 -0.99 2.53; Zn 71: -0.07 -1.02 -2.61; In 48: -1.70 1.22 -1.86; O 127: -1.83 -0.59 2.17; O 131: 0.21 0.99 -2.96; O 155: -3.26 0.93 -0.34; O 163: 0.18 -2.95 1.73; In 38: -0.73 -3.48 -0.05; O 102: -2.02 -0.61 -2.92; O 172: 3.27 -0.20 -1.53; O 75: -2.70 -2.58 -0.27; In 34: 2.36 1.36 -2.74; O 74: 0.06 0.78 3.79; O 137: 2.21 2.94 -1.24; O 140: -1.79 2.78 2.08; In 27: -0.55 3.96 0.60", "about_this_form": ["In r²SCAN this form's highest filled level lies over the conduction edge or within 0.3 eV of it, so in a larger cell the band may take its electrons.", "Its H is bonded as at charge +1, and metals nearby trap the two further electrons. Except in Ga-rich films with no In, such forms nearly always lie over their site's form at +1 in HSE06, even with the Fermi level at the conduction edge."], "nuclei": [{"nucleus": "²H of atom 174", "is": "a hydroxyl's H", "neighbours_(and_how_many_O_each_metal_has)": "nearest O at 1.000 and 1.56 Å; its O has Zn at 2.01 Å (4 O), In at 2.08 Å (5 O), Zn at 2.30 Å (5 O)", "C_Q_MHz": {"r²SCAN": 0.184, "LAK": 0.181, "HSE06": 0.184}, "η": {"r²SCAN": 0.05, "LAK": 0.05, "HSE06": 0.05}}, {"nucleus": "¹⁷O of atom 92", "is": "a hydroxyl's O", "neighbours_(and_how_many_O_each_metal_has)": "Zn at 2.01 Å (4 O), In at 2.08 Å (5 O), Zn at 2.30 Å (5 O); H at 1.000 Å", "from_the_defect_Å": 1.0, "in_the_perfect_film": "In at 2.08 Å (5 O), In at 2.11 Å (5 O), In at 2.14 Å (5 O)", "moved_from_there_Å": 2.77, "in_the_perfect_film_in_r²SCAN": {"C_Q_MHz": 4.28, "η": 0.9}, "C_Q_MHz": {"r²SCAN": -4.34, "LAK": -4.57, "HSE06": -4.43}, "η": {"r²SCAN": 0.74, "LAK": 0.67, "HSE06": 0.74}}, {"nucleus": "¹¹⁵In of atom 27", "is": "a metal with a share of the trapped electrons", "neighbours": "O at 2.11, 2.14, 2.19 and 2.27 Å; nearest metal In at 2.87 Å", "from_the_defect_Å": 4.05, "in_the_perfect_film": "O at 2.06, 2.08, 2.11, 2.13 and 2.21 Å; nearest metal In at 3.16 Å", "moved_from_there_Å": 0.26, "s_electrons_gained_in_r²SCAN": 0.12, "in_the_perfect_film_in_r²SCAN": {"C_Q_MHz": 209, "η": 0.1}, "C_Q_MHz": {"r²SCAN": 194, "LAK": 203, "HSE06": 211}, "η": {"r²SCAN": 0.28, "LAK": 0.44, "HSE06": 0.35}}, {"nucleus": "¹¹⁵In of atom 15", "is": "a metal with a share of the trapped electrons", "neighbours": "O at 2.09, 2.17, 2.17 and 2.17 Å; nearest metal In at 2.87 Å", "from_the_defect_Å": 2.67, "in_the_perfect_film": "O at 2.05, 2.12, 2.14, 2.15 and 2.18 Å; nearest metal In at 3.16 Å", "moved_from_there_Å": 0.2, "s_electrons_gained_in_r²SCAN": 0.08, "in_the_perfect_film_in_r²SCAN": {"C_Q_MHz": 194, "η": 0.03}, "C_Q_MHz": {"r²SCAN": 121, "LAK": 129, "HSE06": 132}, "η": {"r²SCAN": 0.84, "LAK": 0.89, "HSE06": 0.86}}], "other_atoms_within_4_Å": {"columns": "the atom (and its neighbours), its distance from the defect in Å, C_Q in MHz in the perfect film in r²SCAN, the same here in r²SCAN, LAK and HSE06, and η here in r²SCAN", "rows": ["O 98 (In2Zn) 1.56 5.16 4.25 3.92 4.46 0.64", "Zn 67 (4 O) 2.51 13.7 -7.1 -7.2 -7.3 0.84", "Zn 60 (4 O) 2.57 23.6 18.9 19.4 19.1 0.35", "O 143 (In2Zn2) 2.70 -1.46 -1.70 -1.66 -1.74 0.21", "In 3 (6 O) 2.72 -105 144 142 149 0.69", "Zn 71 (5 O, was 4 O) 2.80 -20.2 18.9 19.2 18.8 0.80", "In 48 (5 O) 2.80 102 -304 -302 -323 0.82", "O 127 (In2Zn) 2.90 5.01 4.50 4.13 4.75 0.14", "O 131 (In3Zn) 3.12 2.31 2.53 2.39 2.72 0.70", "O 155 (In3Zn) 3.41 1.86 -1.00 -0.96 -1.02 0.67", "O 163 (In3) 3.42 3.97 4.17 3.84 4.45 0.47", "In 38 (5 O) 3.56 122 135 133 141 0.16", "O 102 (In2Zn2) 3.60 1.76 -2.40 -2.34 -2.45 0.37", "O 172 (In3Zn) 3.62 -2.88 -2.62 2.49 -2.80 0.96", "O 75 (In2Zn2) 3.74 2.25 1.31 1.26 1.41 0.36", "In 34 (6 O) 3.86 144 135 134 144 0.88", "O 74 (In4) 3.87 1.42 1.74 1.66 1.84 0.37", "O 137 (In4) 3.88 1.46 -1.42 -1.40 -1.47 0.35", "O 140 (In4) 3.91 2.67 2.41 2.28 2.69 0.63"]}, "run_times": ["r²SCAN ground state, with core levels and field gradients, in VASP, 2 runs (174 to 175 atoms): 416 to 475 s each on 16 vCPUs (AMD EPYC).", "LAK ground state, with core levels and field gradients, in VASP (175 atoms): 783 s on 16 vCPUs (AMD EPYC).", "HSE06 ground state, with core levels and field gradients, in VASP (175 atoms): 3,767 s on 16 vCPUs (AMD EPYC)."]}